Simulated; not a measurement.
{"formula": "C12H12Br2CdN2O2", "space_group": "P-1", "property": "point defect", "of": {"defect": "Cd vacancy"}, "method": {"name": "r²SCAN+rVV10 supercell at one k-point, searched from several starting structures in PBEsol, corrected for its size, and set against HSE06's band edges", "program": "VASP 6.6.1, with our DFT code for the band edges and the permittivity, and pydefect 0.10.1 for the correction"}, "notes": ["Charges from +4 to −2 were calculated, in a supercell of 124 atoms whose images lie 10.7 Å apart. There, at one mean-value k-point, away from Γ, VASP relaxed 26 defect structures with PBEsol, and then, with r²SCAN+rVV10, the best at each charge that the defect held. A relaxation stops, often at its first step in the second functional, once it is predicted to gain under 4 meV more in the first or 8 meV in the second, and that gain is counted. One that runs out of steps may have up to 50 meV left. The size correction (after Kumagai and Oba) uses a static permittivity of 4.1 to 5.9 by axis.", "The remaining notes are on the crystal's structure and ground state.", "The gap in r²SCAN+rVV10 is typically 20 to 30% too narrow, by our tests."], "caution": "Some of these results are doubtful; see the notes after them.", "values": {"stable_charges": null, "transition_levels": null, "formation_energy_with_fermi_level_at_valence_band_top_eV": null, "formation_energy_with_fermi_level_in_mid_gap_eV": null}, "structure": {"cell": {"a": 4.011, "b": 7.966, "c": 9.972, "alpha": 83.56, "beta": 83.28, "gamma": 84.32}, "sites": [["N", "2i", 0.0224, 0.2136, 0.7972], ["H", "2i", 0.0359, 0.6003, 0.0653], ["H", "2i", 0.0717, 0.909, 0.6873], ["H", "2i", 0.1689, 0.4154, 0.332], ["H", "2i", 0.1951, 0.5907, 0.7535], ["H", "2i", 0.3896, 0.6125, 0.1505], ["H", "2i", 0.3374, 0.7063, 0.5263], ["Cd", "1a", 0, 0, 0], ["C", "2i", 0.0242, 0.508, 0.7216], ["C", "2i", 0.1151, 0.6182, 0.1634], ["C", "2i", 0.1921, 0.2382, 0.6802], ["C", "2i", 0.264, 0.9472, 0.6072], ["C", "2i", 0.3555, 0.1132, 0.5914], ["C", "2i", 0.409, 0.8349, 0.5164], ["O", "2i", 0.2161, 0.4004, 0.6263], ["Br", "2i", 0.4208, 0.188, 0.1024]], "relaxed_in": "r²SCAN+rVV10", "starting_structure": "a measured one from the Crystallography Open Database"}, "ground_state": {"method": "r²SCAN+rVV10", "program": "our DFT code", "energy_above_hull_meV_per_atom": 217, "magnetic_order": "none"}, "notes_on_the_results": {"notes": ["The band edges are HSE06's, by our DFT code, 3.5 eV apart. Aligned by the mean electrostatic potential, HSE06's valence-band top lies 0.39 eV below r²SCAN+rVV10's, and its conduction-band bottom 0.34 eV above r²SCAN+rVV10's, whose gap is 2.74 eV with the supercell's settings. Unless it is said below, a deep level stays put while those edges move, so its depth changes by that edge's shift.", "The defect's levels aren't settled, since at a charge of +4 the whole cell rearranged. Started from the same rearrangement, the perfect supercell gains nothing that matters in PBEsol, so the rearrangement is the defect's own, and reaches too far for this cell.", "The study goes on without counting those runs of the defect, so none of the numbers below is settled. As the Fermi level rises through the gap, the defect's charge goes from +1 to 0, then −2. (+1/0) lies 0.13 eV above the valence-band top and 3.35 eV below the conduction-band bottom. (0/−2) lies 1.67 eV above the valence-band top and 1.81 eV below the conduction-band bottom. It takes more than one electron at once, but there the charge −1 lies 0.07 eV higher, so near that a negative U isn't shown.", "At a charge of 0, one Br atom nearby moves 2.3 Å, into the empty site, and then has 2 Br at 2.50 to 2.59 Å and 1 H at 2.86 Å. At a charge of +1, with one unpaired electron and 88% of the atoms' spin on three Br, one Br atom nearby moves 2.6 Å, into the empty site, and then has 2 N at 2.13 Å. At a charge of −2, its 2 nearest N (at first 2.49 Å away) move about 0.4 Å outwards, and its 4 nearest Br (at first 2.72 to 2.79 Å away) move about 0.1 Å outwards.", "Formation energy, not settled: 4.30 eV with the Fermi level in mid-gap (4.32 eV at the valence-band top and 0.82 eV at the conduction-band bottom), with a chemical potential, counted from the element at 0 K, of −0.38 eV for Cd, in equilibrium with elemental C, solid CH₄ from the Materials Project, solid H₂O from the Materials Project, solid Cd(NH₃)₂Br₂ (structure by analogy), solid NH₄Br from the Materials Project and solid Cd(OH)Br from our own calculations. By these energies the crystal can't form from Br₂, H₂, N₂ and O₂ at 1000 K and 1 bar (−1.08 eV for Br, −0.71 eV for H, −1.03 eV for N and −1.10 eV for O), so, of the growths that its competing phases allow, the one that needs the least of those gases is taken, whether or not it is the best. These energies put the crystal 217 meV per atom above its competing phases of other formulas, so it is taken as level with them, which narrows the chemical potentials' range or fixes them.", "At a charge of 0 the defect can capture an electron from the conduction-band bottom, which frees 1.74 eV. Its luminescence isn't settled, since its level (0/−1) turns on whether one of its orbitals moves with a band edge, which is in doubt, so these numbers are only for information. The atoms then rearrange, by 22.7 amu^½ Å in mass-weighted distance, and give 1.84 eV to phonons, which is more than that, so it gives off no light. Of that relaxation, 0.04 eV is the correction for the cell's size, mostly for the ions' polarisation beyond it. The motion and its forces are only those within the cell. An atom moves by 1.5 Å or more, so that distance is too long if a like site lies nearer. By the forces that set off that motion, the phonons' mean energy is 21 meV, and so the Huang–Rhys factor is 89. The two states' parabolas cross 0.00 eV up, which is the classical barrier to capture without light. Any error in HSE06's gap passes into these energies. This capture is at the level (0/−1), 1.74 eV above the valence-band top and 1.74 eV below the conduction-band bottom. That isn't among the levels above, since the state at a charge of −1 misses being stable by 0.07 eV where it comes nearest. In that state, with one unpaired electron and 50% of the atoms' spin on four Br, its 2 nearest N (at first 2.49 Å away) move about 0.3 Å outwards, and its 4 nearest Br (at first 2.72 to 2.79 Å away) move about 0.05 Å outwards.", "At a charge of +4 and +2 at least one starting structure didn't settle, or rearranged the whole cell, and is left out. (+1/0) lies inside r²SCAN+rVV10's own valence band, and is in the gap only if it really stays put while that edge moves to HSE06's.", "At a charge of 0 it has in effect become Br on Cd's site beside a vacancy of Br. No barrier to that change was calculated, so a plain vacancy may persist, with other levels. Only the nearest neighbours are listed, so longer bonds may be left out."], "on_the_method": {"known_error": "This sort of defect wasn't checked systematically, but donors' levels deeper than 0.1 eV were 0.4 eV from measured ones on average, and anion vacancies' 0.6 eV; formation energies were 0.5 eV off for Schottky and Frenkel pairs, nearly all in halides, and a like calculation of neutral oxygen vacancies was 0.8 eV off."}}, "run_times": {"this_property": ["Our DFT code, r²SCAN single point, 2 runs (31 atoms): 7 s (36 k-points) and 19 s (144 k-points) on 16 vCPUs (AMD EPYC).", "Our DFT code, r²SCAN single point with band energies, 3 runs (31 atoms, 36 k-points): from 6 s (bands at 15 k-points) to 15 s (bands at 114 k-points) on 16 vCPUs (AMD EPYC), summing to 30 s.", "Our DFT code, HSE06 single point with band energies (31 atoms, 36 k-points, bands at 2 k-points): 3.4 min on 16 vCPUs (AMD EPYC).", "Our DFT code, r²SCAN single point with band energies (31 atoms, 64 k-points, bands at 4 k-points): 8 s on 16 vCPUs (AMD EPYC).", "Our DFT code, r²SCAN DFPT Γ-point phonons, permittivity and Born charges with their ground state (31 atoms, 56 k-points, further k-points of its own for the field's response): 85 s on 16 vCPUs (AMD EPYC).", "pydefect, finite-size charge corrections, 32 runs: 2 to 3 s each on 4 vCPUs (AMD EPYC), summing to 77 s.", "Its runs, timed or not, include those on the perfect crystal, and any on an element, but not those behind its hull of competing phases."]}}